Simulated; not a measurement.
{"material": "amorphous La₅₉Hf₃₁Zr₅Te₅ oxide", "nominal_atomic_percent": {"Hf": 11.46, "La": 21.81, "O": 63.03, "Te": 1.85, "Zr": 1.85}, "how_its_cells_were_made": "The learned potential PET-MAD-S 1.6 cooled 6 melts of about 100 atoms (starting temperature 4400 to 4500 K) at 97 to 290 K/ps, with its pressure corrected to DFT's, to 45% of their starting temperature, and then to 300 K in a few ps. VASP, in r²SCAN+rVV10 without spin, then relaxed each glass's atoms and volume at 0 K. Springs kept the hot anions from pairing. So fast a quench leaves more disorder than a real glass has, and the composition may really crystallise or unmix.", "cell": "Number 4 of 6. One cell's values scatter about the glass's.", "atoms_in_the_cell": {"Hf": 12, "La": 22, "O": 63, "Te": 1, "Zr": 2}, "structure": {"method": "A learned potential's quench, last relaxed in r²SCAN+rVV10 by our DFT code.", "cubic_cell_side_angstrom": 11.402, "positions_angstrom": {"Hf": [[2.18, 10.15, 8.57], [4.32, 1.6, 8.1], [7.98, 4.45, 0.89], [10.58, 6.28, 2.13], [6.61, 3.27, 9.4], [7.5, 7.51, 1.34], [0.57, 1.54, 6.52], [6.93, 8.56, 6.8], [2.51, 6.62, 2.18], [1.83, 1.11, 3.15], [5.42, 4.94, 6.9], [4.31, 11.08, 5.63]], "La": [[2.46, 9.82, 1.26], [9.08, 9.14, 4.24], [10.81, 6.66, 6.52], [0.85, 7.06, 10.23], [3.12, 7.39, 7.29], [10.08, 9.57, 0.34], [1.39, 9.45, 4.65], [5.3, 7.36, 4.12], [6.26, 11.2, 2.52], [8.19, 6.84, 9.58], [7.54, 1.27, 6.06], [4.21, 1.7, 0.09], [5.16, 3.15, 3.76], [9.75, 1.86, 3.39], [5.17, 8.83, 10.79], [8.32, 5.17, 4.47], [7.2, 11.06, 9.19], [4.45, 5.38, 10.84], [0.76, 0.99, 10.43], [9.79, 3.53, 8.21], [10.24, 9.7, 7.99], [1.95, 4.05, 8.45]], "O": [[0.36, 2.34, 8.52], [2.83, 6.08, 9.24], [3.43, 7.46, 0.53], [0.74, 7.61, 1.44], [6.54, 8.78, 8.78], [5.35, 1.83, 2.02], [0.14, 5.21, 0.45], [3.09, 4.8, 1.22], [5.52, 9.48, 5.39], [1.03, 5.31, 2.98], [10.24, 6.66, 4.11], [2.29, 0.82, 1.17], [8.99, 6.2, 0.52], [6.34, 5.18, 8.7], [6.31, 6.76, 11.2], [6.03, 5.02, 5.06], [6.32, 8.69, 2.42], [4.23, 3.38, 9.26], [3.02, 1.31, 6.61], [7.6, 0.18, 0.26], [3.62, 8.91, 9.14], [3.01, 8.26, 3.23], [5.73, 1.36, 9.72], [0.79, 10.45, 2.67], [10.78, 9.07, 5.74], [1.01, 3.57, 6.11], [0.58, 0.74, 4.69], [8.03, 10.33, 6.88], [8.72, 7.75, 7.48], [9.61, 11.16, 9.85], [0.01, 5.45, 8.59], [9.21, 4.95, 6.59], [2.9, 9.81, 6.57], [10.02, 1.8, 6.28], [5.59, 0.95, 4.66], [7.53, 7.63, 5.0], [9.49, 4.54, 2.45], [1.03, 8.41, 8.13], [5.4, 7.04, 6.75], [2.74, 2.88, 3.75], [3.47, 4.84, 6.54], [6.93, 5.66, 2.25], [4.69, 10.7, 0.64], [10.32, 0.56, 0.95], [8.4, 11.33, 3.71], [9.34, 8.13, 2.12], [8.38, 4.18, 10.21], [3.2, 11.13, 3.9], [7.84, 8.85, 11.27], [1.59, 6.59, 5.59], [10.22, 8.16, 9.92], [8.43, 2.48, 1.36], [6.14, 3.71, 11.37], [1.17, 10.02, 10.5], [2.98, 0.56, 9.35], [5.45, 0.12, 7.36], [3.63, 5.64, 3.71], [7.95, 1.98, 8.49], [7.79, 2.84, 4.33], [0.4, 2.43, 2.35], [0.64, 11.25, 7.72], [5.79, 2.92, 7.18], [1.83, 3.02, 10.88]], "Te": [[8.99, 1.37, 11.29]], "Zr": [[1.29, 3.85, 1.23], [2.11, 4.74, 4.81]]}}, "density": {"method": "The volume that VASP's r²SCAN+rVV10 gave after the learned potential's quench.", "known_error": "It was 4% from the measured density (root mean square) in 45 oxide glasses and dense films.", "g_per_cm3": 7.3}, "thermal_conductivity": {"method": "Calculated by the harmonic theory of Allen and Feldman, in r²SCAN+rVV10 without spin, by our plane-wave PAW DFT code. That relaxed the cell's atoms again at its volume, to 0.003 eV/Å, and found its force constants by perturbation theory, at 500 eV and Γ. They were interpolated to 4×4×4 wavevectors, with the long-ranged forces of the Born charges. A mode's diffusivity sums its couplings to the others by the heat flux, and we gave that sum's delta function a Gaussian's standard deviation of 0.91 meV, which is four spacings of the lower half of the modes. The modes have Bose–Einstein statistics, and the structure is frozen at every temperature. Anharmonicity, the long free paths of sound waves, any electrons' heat and a film's interfaces are left out.", "known_error": "It usually reads low, and it failed its check on films. For about 55 bulk oxide glasses at room temperature, it gave a median 0.8 of the measured value, and 0.65 to 1.1 for eight in ten. About a quarter of those were measured as diffusivities, which we multiplied by our own heat capacities. For 19 oxide and nitride films the median was 0.8 too, but that range was 0.5 to 1.6, and it predicted the changes between one laboratory's films no better than assuming none. In–Zn and In–Ga–Zn oxides read 0.45 to 0.75, and no oxide of Hf or Zr could be checked. Other temperatures are nearly unchecked, and the cold values can be much lower still, as Si₃N₄'s was at 100 K.", "at_300_k_w_per_m_k": 0.758, "along_x_y_and_z_at_300_k_w_per_m_k": [0.736, 0.802, 0.735], "by_temperature_w_per_m_k": {"100 K": 0.426, "150 K": 0.562, "200 K": 0.654, "250 K": 0.716, "300 K": 0.758, "400 K": 0.807, "500 K": 0.833, "600 K": 0.848}}, "dielectric_response": {"method": "Perturbation theory in r²SCAN+rVV10 by our DFT code, on a shifted 2×2×2 mesh, with the ions' part from the harmonic modes at Γ. One soft mode can dominate that part in a cell.", "known_error": "These weren't themselves checked against measurements. In 356 oxide cells both constants were a median 2% above those of a method in VASP, whose static constant erred by about 25% against measured oxides. That one was 1.6 to 1.8 times too high for five of nine films with much La or Zr, and only 0.4 to 0.6 of the four highest measured constants, those of Nb₂O₅, SrTa₂O₆, LaLuO₃ and a bismuth borate.", "electronic_dielectric_constant": 4.39, "static_dielectric_constant": 26.2, "mean_born_charges_e": {"Hf": 4.86, "La": 4.19, "O": -2.6, "Te": 3.49, "Zr": 4.99}}, "notes_on_the_results": {"remarks": ["1 of the 6 melts showed Bragg peaks at first, and ended amorphous only when cooled again, faster."]}, "run_times": ["r²SCAN+rVV10 relaxation, perturbation theory with a field and Allen–Feldman sums in our DFT code (100 atoms): 776 s on 16 vCPUs (AMD EPYC)."]}